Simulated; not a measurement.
{"formula": "MnPuCl5", "space_group": "C2/c", "property": "magnetic ground state among collinear orders", "method": {"name": "r²SCAN+U+rVV10 (U = 1.7 eV on Mn)", "program": "dft", "known_error": "On oxides and halides with a U in our tests, it told rightly whether a magnet has a net moment or is an antiferromagnet in 158 of 184, missed measured ordered moments by 0.3 μB on average, and gave an order to 10 of 11 that really have none."}, "notes": ["The moments are spins alone, and a site's is that within a sphere whose radius is about 0.4 of its atom's shortest bond.", "The values with spin–orbit coupling rest on a further run, with no atom moved and the spins started along c. All the others leave it out. A small change in an actinide's spin doesn't show that the coupling matters little.", "A partly filled 5f shell has several states in r²SCAN, and a calculation can end in one that is up to 0.1 eV per atom above the lowest, with another gap and another ranking of the magnetic orders.", "The moments on plutonium are the spins alone, without the orbital moment, which opposes the spin and is usually as large or larger. The real moments on plutonium, and their order, may be quite different, or they may vanish. With five 5f electrons plutonium's real moment is about 1 μB at most, and with six it is zero, so a larger spin here doesn't mean a larger real moment.", "r²SCAN puts the filled 5f levels of plutonium too high and the empty ones too low, so the real gap may be much wider than r²SCAN's, as it was by 1.5 to 2 eV in our tests of three dioxides.", "With spin–orbit coupling a gap in r²SCAN+U+rVV10 is usually too narrow, so it needn't be nearer the real one than the gap without."], "caution": "Some of these results are doubtful; see the notes after them.", "structure": {"cell": {"a": 10.416, "b": 8.817, "c": 10.442, "beta": 118.2}, "sites": [["Mn", "4e", 0, 0.1702, 0.25], ["Pu", "4c", 0.25, 0.25, 0], ["Cl", "4e", 0, 0.6945, 0.25], ["Cl", "8f", 0.1224, 0.3351, 0.1631], ["Cl", "8f", 0.1632, 0.0453, 0.4684]], "relaxed_in": "r²SCAN+U+rVV10 (U = 1.7 eV on Mn)", "starting_structure": "a calculated one from the Alexandria database"}, "values": {"magnetic_order": "ferromagnetic", "kind_of_order_is_decided_in_this_method": true, "net_moment_μB_per_formula_unit": 10.0, "magnetisation_T": 0.55, "site_moments_μB": {"Mn": 4.35, "Pu": 4.73}, "with_spin_orbit": {"sizes_of_spin_moments_μB": {"Mn": 4.35, "Pu": 4.56}, "net_spin_moment_μB_per_formula_unit": 9.85}, "without_it_on_the_same_k_points": {"sizes_of_spin_moments_μB": {"Mn": 4.35, "Pu": 4.73}, "net_spin_moment_μB_per_formula_unit": 10.0}, "list_of_orders": [{"order": "parallel spins", "energy_meV_per_magnetic_atom": 0}, {"order": "spins opposed in half of the Mn–Pu pairs at 4.53 Å, none at 4.57 Å and none of the Pu–Pu pairs at 5.36 Å", "energy_meV_per_magnetic_atom": 0.7}, {"order": "spins opposed in half of the Mn–Pu pairs at 4.53 Å, half at 4.57 Å and none of the Pu–Pu pairs at 5.36 Å", "energy_meV_per_magnetic_atom": 2.2}, {"order": "spins opposed in half of the Mn–Pu pairs at 4.53 Å, half at 4.57 Å and all of the Pu–Pu pairs at 5.36 Å", "energy_meV_per_magnetic_atom": 3.9}, {"order": "Mn opposed to Pu (spins opposed in all of the Mn–Pu pairs at 4.53 Å, all at 4.57 Å and none of the Pu–Pu pairs at 5.36 Å)", "energy_meV_per_magnetic_atom": 5.4}]}, "ground_state": {"method": "r²SCAN+U+rVV10", "program": "dft", "energy_above_hull_meV_per_atom": 125}, "notes_on_the_results": {"notes": ["By their coarse meshes of k-points, the list's energies can be several meV off.", "The crystal's relaxation moved far from the starting structure.", "The pairs that Cl bridges at over 140° are Pu–Cl–Pu at 5.36 Å (159°).", "This is the lowest state found from 18 collinear starts. The list's distances and energies, per Mn or Pu atom, are from rougher runs with fewer k-points, on the structure relaxed from parallel spins. With the two compared states relaxed and with the full k-points, the best other state lies 1.4 meV per Mn or Pu atom higher. The list leaves out further states, from +2.3 up."]}}